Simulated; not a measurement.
{"property": "hyperfine couplings of a paramagnetic defect, as ESR and ENDOR would see them", "host": "wurtzite GaN", "formula": "GaN", "defect": "B on a site of Ga next to F on a site of N", "symbol": "B_Ga–F_N", "charge": 1, "spin_S": "1/2", "method": "Every coupling is calculated by DFT, and not measured, in the plane-wave PAW program VASP 6.6.1 (a patched build), with the tensors as in Szász, Hornos, Marsman and Gali (Phys. Rev. B 88, 075202). Each is under its method's name: the screened hybrid HSE06; DD-PBE0, an unscreened hybrid with a share of 1/ε∞ = 0.184 of exact exchange (with ε∞ from r²SCAN in our DFT code); the meta-GGA r²SCAN; or the GGA PBEsol. With less exact exchange a trapped carrier tends to spread further. The cell has 156 sites, on r²SCAN's lattice from our DFT code, with one mean-value k-point, a cutoff of 405 eV and the PAW files B, F, Ga_d_GW and N. The starting structure and the spin came from an earlier search over sites, shapes and spins, in r²SCAN and HSE06 in our DFT code. HSE06 relaxed it at that spin, aiming at forces under 0.05 eV/Å. Each method was then made self-consistent at that one structure and spin, from HSE06's orbitals. To show the one k-point's error, which is probably smaller in the hybrids, PBEsol was also run on a 2×2×2 Monkhorst–Pack mesh. The contact term includes VASP's perturbative term for the core's polarisation at B, F and N, which VASP finds with a GGA's potential in every method. It leaves out the frozen core's polarisation at Ga. The calculation is scalar-relativistic, with no spin–orbit coupling, and so has no g shift and no orbital term. It has no vibrations either. Nuclear spins, moments and abundances are from EasySpin's table, after Stone (IAEA INDC(NDS)-0658 and 0650).", "lab_check": "For nuclei other than transition-metal guests' own, the method passed its check against 73 measured couplings of 45 centres: HSE06's median error in a coupling's size was 7%, with 65 within 30%. DD-PBE0's was 7%, r²SCAN's 10% and PBEsol's 19%. HSE06's median error in 16 measured quadrupole couplings' sizes was 8%, and 58 of 71 centres had the point group of their source's model. Signs weren't checked, and many of the measured values were read from abstracts or from others' tables. Another 8 measured centres have no finished calculation.", "known_error": "In tests in HSE06 on a few centres, the largest coupling of the atom with the most spin changed by up to 7% in a cell twice as large (5 centres, in SiC, AlN, Si₃N₄ and HfO₂), by up to 3% with a higher cutoff and finer grids (9 centres), and by under 1% when relaxed further (10). In the first two of those tests, weaker couplings changed by up to 11% and 6%. All of those were at the Γ point. For five more centres in smaller cells of InGaZnO₄, In₂O₃ and ZnO, three of them at a mean-value point, the higher cutoff and finer grids changed none by over 4%. In narrower gaps the spin reaches further, and the errors are larger: for Se⁺ in Si, in PBEsol, 512 sites on a mesh changed the nearest Si's coupling by about 20%, and a weaker one by over a factor of two. Each PAW file was tested on a few small radicals or free ions, against all-electron X2C in PySCF in the same functional, with the coupling's operator by our own code. Each isotope below has VASP's error in a for the worst test with s-like spin, and for the worst with pure p or d spin, whose a comes from polarisation alone, where there was such a test. Those errors are percentages of the all-electron HSE06 value, and a positive one lies on the side away from zero. With p or d spin, much of r²SCAN's and PBEsol's difference from HSE06 in a is this error in the core's treatment, so b and the atoms' spins compare the functionals more fairly. The field gradients weren't tested in that way. Quadrupole couplings of B, Zn, Ga, Ge and In may be somewhat off. Searching 61 defects again, with three times the random moves, found a lower state at 7 of their 183 stable charges (4%).", "definitions": "Couplings are for H = S·A·I, with the state's whole spin S, and include the sign of the isotope's magnetic moment. The isotropic part a is the contact term. The axial part b is half of the dipolar principal value of largest size, so an axial tensor has a + 2b along its axis and a − b across it. At g = 2, 28.0 MHz splits a line by 1 mT. Vzz is the electric field gradient's principal value of largest size, and η is |Vxx − Vyy|/|Vzz|. In the methods other than HSE06, b and Vzz are from the principal values whose axes lie nearest to HSE06's. An atom's spin is the net spin, in electrons, of all the space that is nearer to it than to any other atom, so a vacancy's is shared among its neighbours. The parts by angular momentum are those within its PAW sphere, which misses much of a diffuse orbital and can take in some of a neighbour's. Places are in Å from the defect's middle. They and the axes are in the Cartesian frame of the primitive cell below. A small v is a vacancy.", "notes": ["In the search this charge was never the lowest, at any Fermi level in the gap, so it would be seen only out of equilibrium, as after light or irradiation."], "structure_in_HSE06": {"in_words": "One F lies 0.60 Å from a 4-fold site of N, with 2 Ga at 1.95 to 1.97 Å and 1 B at 2.48 Å. One B lies 0.53 Å from a 4-fold site of Ga, with 3 N at 1.53 Å. Those two atoms are 2.48 Å apart.", "atoms_as_element_x_y_z_spin": ["F 0.82 0.74 -0.56 0.13", "B -0.82 -0.74 0.56 0.00", "N -0.46 -2.06 -0.12 0.00", "N -1.81 0.22 -0.11 0.00", "N -0.48 -0.55 2.05 0.01", "Ga 1.21 0.46 -2.45 0.01", "Ga 1.22 2.41 0.41 0.05", "Ga 2.88 -0.48 0.43 0.38"]}, "spin_on_all_atoms_by_element": {"HSE06": {"B": 0.0, "F": 0.13, "Ga": 0.52, "N": 0.35}, "DD-PBE0": {"B": 0.01, "F": 0.12, "Ga": 0.51, "N": 0.36}, "r²SCAN": {"B": 0.0, "F": 0.12, "Ga": 0.5, "N": 0.38}, "PBEsol": {"B": 0.01, "F": 0.11, "Ga": 0.48, "N": 0.41}, "PBEsol on the mesh": {"B": 0.01, "F": 0.11, "Ga": 0.48, "N": 0.41}}, "isotopes": {"¹⁹F": {"I": "1/2", "γ/2π_MHz/T": 40.078, "natural_abundance_percent": 100.0, "tests_on_radicals": {"with s-like spin": {"all_electron_a_in_HSE06_MHz": 999, "VASP's_error_percent": {"HSE06": -1, "r²SCAN": 7, "PBEsol": 0}}, "with pure p spin": {"all_electron_a_in_HSE06_MHz": 153, "VASP's_error_percent": {"HSE06": 32, "r²SCAN": 205, "PBEsol": 59}}, "VASP's_error_in_b_in_HSE06_percent": 1}}, "¹¹B": {"I": "3/2", "γ/2π_MHz/T": 13.663, "Q_barn": 0.04059, "natural_abundance_percent": 80.1, "tests_on_radicals": {"with s-like spin": {"all_electron_a_in_HSE06_MHz": 375, "VASP's_error_percent": {"HSE06": 1, "r²SCAN": 2, "PBEsol": 4}}, "with pure p spin": {"all_electron_a_in_HSE06_MHz": -22.0, "VASP's_error_percent": {"HSE06": 99, "r²SCAN": -81, "PBEsol": 5}}, "VASP's_error_in_b_in_HSE06_percent": 2}}, "⁶⁹Ga": {"I": "3/2", "γ/2π_MHz/T": 10.248, "Q_barn": 0.171, "natural_abundance_percent": 60.108, "tests_on_radicals": {"with s-like spin": {"all_electron_a_in_HSE06_MHz": 1783, "VASP's_error_percent": {"HSE06": -1, "r²SCAN": -3, "PBEsol": 0}}, "with pure p spin": {"all_electron_a_in_HSE06_MHz": -310, "VASP's_error_percent": {"HSE06": 22, "r²SCAN": 31, "PBEsol": 5}}, "VASP's_error_in_b_in_HSE06_percent": -2}}, "¹⁴N": {"I": "1", "γ/2π_MHz/T": 3.078, "Q_barn": 0.02044, "natural_abundance_percent": 99.632, "tests_on_radicals": {"with s-like spin": {"all_electron_a_in_HSE06_MHz": 127, "VASP's_error_percent": {"HSE06": 2, "r²SCAN": 13, "PBEsol": 5}}, "with pure p spin": {"all_electron_a_in_HSE06_MHz": 26.2, "VASP's_error_percent": {"HSE06": 6, "r²SCAN": 67, "PBEsol": 22}}, "VASP's_error_in_b_in_HSE06_percent": 3}}}, "about_the_shells": "No symmetry was imposed on the runs. The approximate point group has those of the crystal's operations that keep the nearby atoms within 0.07 Å (0.2 Å in a flexible network, if its bonds match), and the main spins and their couplings within 15%, in HSE06 or on a mesh if one was run. Spins and tensors are averaged over it, since the supercell and its k-point often have less symmetry than the defect. Where they split like nuclei by more than that, the group found is too low. A shell is the nuclei of one element that lie about as far from the defect's middle and whose principal values match within about 5% of the largest, by symmetry or by chance. Its values are their mean, and its place, neighbours and axis are those of one of them. Only the defect's own atoms, those with the most spin and the most strongly coupled are given, and none that lies nearly as close to the defect's image in the next cell. The values are for one frozen structure, whose spin can be gathered on fewer atoms than ESR finds. A real centre that hops or tunnels between like distortions shows their average, and one on another of the host's sites may differ.", "approximate_point_group": "C1", "shells": [{"nucleus": "¹⁹F", "count": 1, "role": "the defect's own", "place_Å": "0.82 0.74 -0.56", "from_the_nearest_atom_with_the_most_spin_Å": 2.59, "neighbours": "2 Ga at 1.95 to 1.97 Å", "spin_on_each_atom": {"HSE06": 0.128, "DD-PBE0": 0.125, "r²SCAN": 0.119, "PBEsol": 0.112, "PBEsol on the mesh": 0.112}, "spin_in_its_sphere_in_HSE06": {"s": 0.013, "p": 0.036}, "isotropic_a_MHz": {"HSE06": 1321, "DD-PBE0": 1301, "r²SCAN": 1222, "PBEsol": 1177, "PBEsol on the mesh": 1168}, "core's_part_of_a_in_HSE06_MHz": -36.4, "axial_b_MHz": {"HSE06": 97.2, "DD-PBE0": 95.3, "r²SCAN": 95.8, "PBEsol": 82.0, "PBEsol on the mesh": 83.0}, "principal_values_in_HSE06_MHz": [1515, 1227, 1220], "axis_of_b_in_HSE06": "0.89 -0.23 0.40"}, {"nucleus": "¹¹B", "count": 1, "role": "the defect's own", "place_Å": "-0.82 -0.74 0.56", "from_the_nearest_atom_with_the_most_spin_Å": 3.71, "neighbours": "3 N at 1.53 Å", "spin_on_each_atom": {"HSE06": 0.004, "DD-PBE0": 0.005, "r²SCAN": 0.004, "PBEsol": 0.006, "PBEsol on the mesh": 0.005}, "isotropic_a_MHz": {"HSE06": -0.47, "DD-PBE0": -0.47, "r²SCAN": -0.18, "PBEsol": -0.38, "PBEsol on the mesh": -0.23}, "core's_part_of_a_in_HSE06_MHz": -0.02, "axial_b_MHz": {"HSE06": 0.54, "DD-PBE0": 0.54, "r²SCAN": 0.53, "PBEsol": 0.56, "PBEsol on the mesh": 0.52}, "principal_values_in_HSE06_MHz": [-1.05, -0.98, 0.62], "axis_of_b_in_HSE06": "0.95 0.30 -0.11", "quadrupole_coupling_eQVzz/h_MHz": {"HSE06": 3.71, "DD-PBE0": 3.66, "r²SCAN": 3.66, "PBEsol": 3.39, "PBEsol on the mesh": 3.4}, "η_in_HSE06": 0.02}, {"nucleus": "⁶⁹Ga", "count": 1, "role": "the one with the most spin in HSE06", "place_Å": "2.88 -0.48 0.43", "neighbours": "3 N at 1.95 to 1.96 Å", "spin_on_each_atom": {"HSE06": 0.378, "DD-PBE0": 0.363, "r²SCAN": 0.367, "PBEsol": 0.302, "PBEsol on the mesh": 0.302}, "spin_in_its_sphere_in_HSE06": {"s": 0.116, "p": 0.136, "d": 0.003}, "isotropic_a_MHz": {"HSE06": 2275, "DD-PBE0": 2201, "r²SCAN": 2304, "PBEsol": 1839, "PBEsol on the mesh": 1835}, "axial_b_MHz": {"HSE06": 85.4, "DD-PBE0": 82.5, "r²SCAN": 83.6, "PBEsol": 68.1, "PBEsol on the mesh": 68.2}, "principal_values_in_HSE06_MHz": [2446, 2190, 2189], "axis_of_b_in_HSE06": "0.79 -0.54 0.28", "quadrupole_coupling_eQVzz/h_MHz": {"HSE06": 26.2, "DD-PBE0": 28.1, "r²SCAN": 26.6, "PBEsol": 36.2, "PBEsol on the mesh": 36.0}, "η_in_HSE06": 0.15}, {"nucleus": "⁶⁹Ga", "count": 1, "place_Å": "1.22 2.41 0.41", "from_the_nearest_atom_with_the_most_spin_Å": 3.33, "neighbours": "3 N at 1.91 to 1.92 Å and 1 F at 1.97 Å", "spin_on_each_atom": {"HSE06": 0.047, "DD-PBE0": 0.046, "r²SCAN": 0.04, "PBEsol": 0.043, "PBEsol on the mesh": 0.044}, "spin_in_its_sphere_in_HSE06": {"s": 0.005, "p": 0.013, "d": 0.002}, "isotropic_a_MHz": {"HSE06": 90.5, "DD-PBE0": 99.1, "r²SCAN": 101, "PBEsol": 124, "PBEsol on the mesh": 124}, "axial_b_MHz": {"HSE06": 9.64, "DD-PBE0": 9.71, "r²SCAN": 8.48, "PBEsol": 9.01, "PBEsol on the mesh": 9.19}, "principal_values_in_HSE06_MHz": [110, 81.5, 80.3], "axis_of_b_in_HSE06": "-0.26 0.96 0.12", "quadrupole_coupling_eQVzz/h_MHz": {"HSE06": 59.9, "DD-PBE0": 59.6, "r²SCAN": 59.4, "PBEsol": 58.5, "PBEsol on the mesh": 58.4}, "η_in_HSE06": 0.09}, {"nucleus": "⁶⁹Ga", "count": 1, "place_Å": "6.03 -0.51 0.40", "from_the_nearest_atom_with_the_most_spin_Å": 3.15, "neighbours": "4 N at 1.93 to 1.96 Å", "spin_on_each_atom": {"HSE06": 0.011, "DD-PBE0": 0.011, "r²SCAN": 0.011, "PBEsol": 0.011, "PBEsol on the mesh": 0.011}, "spin_in_its_sphere_in_HSE06": {"s": 0.004, "p": 0.004, "d": 0.002}, "isotropic_a_MHz": {"HSE06": 87.6, "DD-PBE0": 91.5, "r²SCAN": 98.7, "PBEsol": 98.9, "PBEsol on the mesh": 99.9}, "axial_b_MHz": {"HSE06": 3.57, "DD-PBE0": 3.54, "r²SCAN": 3.6, "PBEsol": 3.08, "PBEsol on the mesh": 3.08}, "principal_values_in_HSE06_MHz": [94.8, 84.2, 83.9], "axis_of_b_in_HSE06": "-0.52 0.70 -0.48", "quadrupole_coupling_eQVzz/h_MHz": {"HSE06": 3.24, "DD-PBE0": 3.15, "r²SCAN": 3.09, "PBEsol": 2.69, "PBEsol on the mesh": 2.68}, "η_in_HSE06": 0.72}, {"nucleus": "¹⁴N", "count": 1, "place_Å": "2.83 -0.52 2.38", "from_the_nearest_atom_with_the_most_spin_Å": 1.96, "neighbours": "4 Ga at 1.93 to 1.96 Å", "spin_on_each_atom": {"HSE06": 0.075, "DD-PBE0": 0.074, "r²SCAN": 0.075, "PBEsol": 0.067, "PBEsol on the mesh": 0.068}, "spin_in_its_sphere_in_HSE06": {"s": 0.013, "p": 0.042}, "isotropic_a_MHz": {"HSE06": 39.7, "DD-PBE0": 39.3, "r²SCAN": 41.4, "PBEsol": 35.9, "PBEsol on the mesh": 35.6}, "core's_part_of_a_in_HSE06_MHz": -2.47, "axial_b_MHz": {"HSE06": 3.17, "DD-PBE0": 3.13, "r²SCAN": 3.21, "PBEsol": 2.67, "PBEsol on the mesh": 2.74}, "principal_values_in_HSE06_MHz": [46.0, 36.7, 36.4], "axis_of_b_in_HSE06": "0.37 -0.30 0.88", "quadrupole_coupling_eQVzz/h_MHz": {"HSE06": 0.41, "DD-PBE0": 0.42, "r²SCAN": 0.44, "PBEsol": 0.45, "PBEsol on the mesh": 0.46}, "η_in_HSE06": 0.73}, {"nucleus": "¹⁴N", "count": 1, "place_Å": "4.47 0.43 -0.25", "from_the_nearest_atom_with_the_most_spin_Å": 1.95, "neighbours": "4 Ga at 1.93 to 1.95 Å", "spin_on_each_atom": {"HSE06": 0.072, "DD-PBE0": 0.071, "r²SCAN": 0.072, "PBEsol": 0.065, "PBEsol on the mesh": 0.067}, "spin_in_its_sphere_in_HSE06": {"s": 0.012, "p": 0.041}, "isotropic_a_MHz": {"HSE06": 35.0, "DD-PBE0": 34.6, "r²SCAN": 36.2, "PBEsol": 31.2, "PBEsol on the mesh": 31.9}, "core's_part_of_a_in_HSE06_MHz": -2.49, "axial_b_MHz": {"HSE06": 3.11, "DD-PBE0": 3.09, "r²SCAN": 3.13, "PBEsol": 2.66, "PBEsol on the mesh": 2.76}, "principal_values_in_HSE06_MHz": [41.2, 31.9, 31.8], "axis_of_b_in_HSE06": "0.98 0.07 -0.17", "quadrupole_coupling_eQVzz/h_MHz": {"HSE06": 0.1, "DD-PBE0": 0.09, "r²SCAN": 0.1, "PBEsol": -0.02, "PBEsol on the mesh": -0.01}, "η_in_HSE06": 0.69}, {"nucleus": "¹⁴N", "count": 1, "place_Å": "2.81 -2.32 -0.24", "from_the_nearest_atom_with_the_most_spin_Å": 1.96, "neighbours": "4 Ga at 1.94 to 1.96 Å", "spin_on_each_atom": {"HSE06": 0.05, "DD-PBE0": 0.05, "r²SCAN": 0.051, "PBEsol": 0.048, "PBEsol on the mesh": 0.046}, "spin_in_its_sphere_in_HSE06": {"s": 0.008, "p": 0.027}, "isotropic_a_MHz": {"HSE06": 23.5, "DD-PBE0": 23.6, "r²SCAN": 25.5, "PBEsol": 22.9, "PBEsol on the mesh": 23.1}, "core's_part_of_a_in_HSE06_MHz": -1.68, "axial_b_MHz": {"HSE06": 2.17, "DD-PBE0": 2.19, "r²SCAN": 2.25, "PBEsol": 2.03, "PBEsol on the mesh": 1.85}, "principal_values_in_HSE06_MHz": [27.9, 21.4, 21.3], "axis_of_b_in_HSE06": "-0.38 0.92 0.11", "quadrupole_coupling_eQVzz/h_MHz": {"HSE06": 0.27, "DD-PBE0": 0.28, "r²SCAN": 0.29, "PBEsol": 0.31, "PBEsol on the mesh": 0.32}, "η_in_HSE06": 0.06}], "agreement_between_methods": {"about": "Each is against HSE06. The overlap is 1 − Σ|s − s′|/Σ(|s| + |s′|) over all atoms, and is 1 where their spins are the same. The counts and the mean are over the shells above that have a principal value of 5 MHz or more in HSE06, and the mean is of the changes' sizes, in the principal value whose axis lies nearest to that of HSE06's largest.", "DD-PBE0": {"overlap_of_the_atoms'_spins": 0.98, "shells_with_the_same_sign_of_a": "7 of 7", "same_strongest_shell": true, "mean_change_in_the_largest_principal_value_percent": 3}, "r²SCAN": {"overlap_of_the_atoms'_spins": 0.96, "shells_with_the_same_sign_of_a": "7 of 7", "same_strongest_shell": true, "mean_change_in_the_largest_principal_value_percent": 6}, "PBEsol": {"overlap_of_the_atoms'_spins": 0.89, "shells_with_the_same_sign_of_a": "7 of 7", "same_strongest_shell": true, "mean_change_in_the_largest_principal_value_percent": 14}}, "host_crystal": {"space_group": "P6_3mc", "primitive_cell_Å": ["3.1839 0.0000 0.0000", "-1.5920 2.7574 0.0000", "0.0000 0.0000 5.1846"], "supercell_matrix": [[3, -1, 1], [-2, -3, 2], [1, -2, -2]], "nearest_image_Å": 12.6}, "run_times": ["a rough start in PBEsol or PBEsol+U, an HSE06 relaxation, and the couplings in HSE06 and then in the three other methods, and in PBEsol on a mesh, in VASP (156 atoms): 18,954 s on 32 vCPUs (AMD EPYC)."]}